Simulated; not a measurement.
{"formula": "Hf3Ti3NiSb2", "space_group": "P-62m", "property": "magnetic ground state among collinear orders", "method": {"name": "r²SCAN", "program": "dft", "known_error": "On metals with no moment on V to Ni or in an f shell in our tests, it told rightly whether a magnet has a net moment or is an antiferromagnet in 4 of 7, gave moments to 7 of 18 that have no magnetic order, and made weak magnets' moments several times too large. Its competing phases and elements may have used any of our builds. Put on one zero, their energies agreed within 0.13 meV per atom in nine of ten, but about one magnetic run in fifty ended in another state."}, "notes": ["The moments are spins alone, and a site's is that within a sphere whose radius is about 0.4 of its atom's shortest bond.", "The values with spin–orbit coupling rest on a further run, with no atom moved and the spins started along c. All the others leave it out."], "caution": "Some of these results are doubtful; see the notes after them.", "values": {"magnetic_order": "antiferromagnetic", "kind_of_order_is_decided_in_this_method": false, "net_moment_μB_per_formula_unit": 0.0, "site_moments_μB": {"Ti": [0.39, -0.39, 0.23, -0.23]}, "with_spin_orbit": {"sizes_of_spin_moments_μB": {"Ti": {"from": 0.18, "to": 0.35}}}, "without_it_on_the_same_k_points": {"sizes_of_spin_moments_μB": {"Ti": {"from": 0.17, "to": 0.34}}}, "list_of_orders": [{"order": "the ground state's order (spins opposed in 2/3 of the Ti–Ti pairs at 2.94 Å)", "energy_meV_per_magnetic_atom": -1.3}, {"order": "no moments", "energy_meV_per_magnetic_atom": 0}]}, "structure": {"cell": {"a": 7.348, "c": 3.655}, "sites": [["Hf", "3f", 0.3897, 0, 0], ["Ti", "3g", 0.7688, 0, 0.5], ["Ni", "1a", 0, 0, 0], ["Sb", "2d", "1/3", "2/3", 0.5]], "relaxed_in": "r²SCAN", "starting_structure": "a calculated one from the Open Quantum Materials Database"}, "ground_state": {"method": "r²SCAN", "program": "dft", "energy_above_hull_meV_per_atom": 0}, "notes_on_the_results": {"notes": ["By their coarse meshes of k-points, the list's energies can be several meV off.", "The magnetic order is undecided, since the lowest states are too close to rank with confidence. The values are for one of them. Spins are opposed in 2/3 of the Ti–Ti pairs at 2.94 Å and in all at 3.65 Å. Only some starts reach its moments, and DFT often gives such a metal moments that the real one lacks, so this one's may not be real.", "This is the lowest state found from nine collinear starts. The list's distances and energies, per Ti, are from rougher runs with fewer k-points, on the structure relaxed from parallel spins. With the two compared states relaxed and with the full k-points, this state lies 1.4 meV per Ti below the state without moments."]}}